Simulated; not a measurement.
{"material": "amorphous La₀.₉Hf₀.₁O₀.₉₄N₀.₄ on 4H-SiC", "family": "amorphous insulators on GaN and silicon carbide", "design": {"channel": "4H-SiC", "host": "La", "guest": "Hf", "share": 0.1, "nitrogen": 0.3}, "what": "one periodic stack of amorphous La₀.₉Hf₀.₁O₀.₉₄N₀.₄ and 4H-SiC(0001), with two interfaces", "formula": "Hf4La35C120H24N19O44Si120", "method": "Quenched from the melt with the learned potential PET-MAD, and partly relaxed in r²SCAN with the channel's inner planes held. The barriers use this stack's line-up, HSE06 edges for the channel, and dielectric-dependent PBE0 edges for the vibrating glass. The channel is two mirrored halves, whose backs are capped with hydrogen and face each other across a gap.", "check_against_measurements": {"summary": "Barriers for holes were compared with 18 photoemission values from three groups, mostly of simple oxides on GaN. A change of insulator within one group's values was 0.63 eV off, against 1.03 eV for predicting no change, but among the metal oxides alone it was hardly better than predicting no change. Barriers for electrons failed the same check (1.6 eV off, no better than no change), and oxynitrides, the interface's own dipole and the other properties are unchecked.", "properties": {"barrier for holes": {"bar": "missed, with an error in a change of 0.63 eV, where 0.5 was allowed and predicting no change gives 1.03", "least_change_taken_as_resolved": "0.65 eV"}}, "failed": {"barrier for electrons": "an error in a change of 1.63 eV, against a bar of 0.50 and 1.60 for predicting no change"}}, "known_limit": "Against 12 measured cases on GaN and SiC, ten of this method's conduction edges were within about 0.8 eV, as often high as low. MgO's was about 3 eV too low, and that of an oxide of Al and Ti 1.5 eV too high. So a change in the barrier for electrons between insulators was no better than predicting none.", "caveats": ["By our own rule, a cell is partly crystallised if its cations' strongest Bragg peak is over half a perfect crystal's. Glassy ones have 0.15 to 0.4 of it, and some lie between.", "The hybrid's gaps of these glasses can miss those of real films by about 2 eV either way. Silica's is 9.9 eV against a measured 8.9 (Afanas'ev and Stesmans, 2000), and MgO's barriers on GaN are 2.3 eV for holes and 0.1 for electrons, against a measured 1.2 and 2.8 (Supardan and colleagues, 2019)."], "quench_ps": 13.8, "partly_crystallised": false, "strongest_bragg_peak_of_the_cations": 0.382, "barriers_ev": {"electrons": -0.42, "holes": 0.366}, "r2scan_gap_at_one_k_point_ev": 1.151, "largest_force_left_ev_angstrom": 0.048, "structure_from_learned_potential": {"lattice_angstrom": [[9.228, 5.328, 0.0], [-9.228, 5.328, 0.0], [0.0, 0.0, 48.931]], "sites_fractional": [["Si", 0.0013, 0.4957, 0.561], ["Si", 0.1606, 0.8338, 0.5624], ["Si", 0.9996, 0.0115, 0.5618], ["Si", 0.1715, 0.3343, 0.5611], ["Si", 0.3337, 0.6672, 0.5525], ["Si", 0.3335, 0.1658, 0.5614], ["Si", 0.5066, 0.5035, 0.5611], ["Si", 0.6672, 0.8352, 0.56], ["Si", 0.4972, 0.002, 0.5603], ["Si", 0.673, 0.3376, 0.5627], ["Si", 0.8369, 0.6766, 0.5642], ["Si", 0.8362, 0.1679, 0.5534], ["C", 0.1654, 0.6663, 0.5479], ["C", 0.3311, 0.9982, 0.5477], ["C", 0.1701, 0.1704, 0.5474], ["C", 0.3372, 0.5016, 0.5472], ["C", 0.5002, 0.8361, 0.5469], ["C", 0.504, 0.3346, 0.5484], ["C", 0.6694, 0.67, 0.5478], ["C", 0.8309, 0.9991, 0.5458], ["C", 0.6665, 0.1688, 0.5475], ["C", 0.8374, 0.5049, 0.5492], ["C", 0.9994, 0.8396, 0.5481], ["C", 0.0049, 0.3343, 0.5465], ["Si", 0.1653, 0.6669, 0.5083], ["Si", 0.3321, 0.9998, 0.5092], ["Si", 0.1672, 0.1666, 0.5091], ["Si", 0.3343, 0.4993, 0.5081], ["Si", 0.5004, 0.8342, 0.5078], ["Si", 0.5012, 0.3337, 0.5095], ["Si", 0.6682, 0.6672, 0.5092], ["Si", 0.8335, 0.999, 0.5077], ["Si", 0.666, 0.1676, 0.5083], ["Si", 0.8335, 0.5015, 0.5099], ["Si", 0.9997, 0.8347, 0.5097], ["Si", 0.0009, 0.3334, 0.508], ["C", 0.1667, 0.5, 0.4958], ["C", 0.3333, 0.8333, 0.4958], ["C", 0.1667, 1.0, 0.4958], ["C", 0.3333, 0.3333, 0.4958], ["C", 0.5, 0.6667, 0.4958], ["C", 0.5, 0.1667, 0.4958], ["C", 0.6667, 0.5, 0.4958], ["C", 0.8333, 0.8333, 0.4958], ["C", 0.6667, 1.0, 0.4958], ["C", 0.8333, 0.3333, 0.4958], ["C", 0.0, 0.6667, 0.4958], ["C", 0.0, 0.1667, 0.4958], ["Si", 0.1667, 0.5, 0.4571], ["Si", 0.3333, 0.8333, 0.4571], ["Si", 0.1667, 1.0, 0.4571], ["Si", 0.3333, 0.3333, 0.4571], ["Si", 0.5, 0.6667, 0.4571], ["Si", 0.5, 0.1667, 0.4571], ["Si", 0.6667, 0.5, 0.4571], ["Si", 0.8333, 0.8333, 0.4571], ["Si", 0.6667, 1.0, 0.4571], ["Si", 0.8333, 0.3333, 0.4571], ["Si", 0.0, 0.6667, 0.4571], ["Si", 0.0, 0.1667, 0.4571], ["C", 0.1667, 0.6667, 0.4443], ["C", 0.3333, 0.0, 0.4443], ["C", 0.1667, 0.1667, 0.4443], ["C", 0.3333, 0.5, 0.4443], ["C", 0.5, 0.8333, 0.4443], ["C", 0.5, 0.3333, 0.4443], ["C", 0.6667, 0.6667, 0.4443], ["C", 0.8333, 0.0, 0.4443], ["C", 0.6667, 0.1667, 0.4443], ["C", 0.8333, 0.5, 0.4443], ["C", 0.0, 0.8333, 0.4443], ["C", 0.0, 0.3333, 0.4443], ["Si", 0.1667, 0.6667, 0.4057], ["Si", 0.3333, 0.0, 0.4057], ["Si", 0.1667, 0.1667, 0.4057], ["Si", 0.3333, 0.5, 0.4057], ["Si", 0.5, 0.8333, 0.4057], ["Si", 0.5, 0.3333, 0.4057], ["Si", 0.6667, 0.6667, 0.4057], ["Si", 0.8333, 0.0, 0.4057], ["Si", 0.6667, 0.1667, 0.4057], ["Si", 0.8333, 0.5, 0.4057], ["Si", 0.0, 0.8333, 0.4057], ["Si", 0.0, 0.3333, 0.4057], ["C", 1.0, 0.5, 0.3929], ["C", 0.1667, 0.8333, 0.3929], ["C", 0.0, 0.0, 0.3929], ["C", 0.1667, 0.3333, 0.3929], ["C", 0.3333, 0.6667, 0.3929], ["C", 0.3333, 0.1667, 0.3929], ["C", 0.5, 0.5, 0.3929], ["C", 0.6667, 0.8333, 0.3929], ["C", 0.5, 1.0, 0.3929], ["C", 0.6667, 0.3333, 0.3929], ["C", 0.8333, 0.6667, 0.3929], ["C", 0.8333, 0.1667, 0.3929], ["Si", 1.0, 0.5, 0.3542], ["Si", 0.1667, 0.8333, 0.3542], ["Si", 0.0, 0.0, 0.3542], ["Si", 0.1667, 0.3333, 0.3542], ["Si", 0.3333, 0.6667, 0.3542], ["Si", 0.3333, 0.1667, 0.3542], ["Si", 0.5, 0.5, 0.3542], ["Si", 0.6667, 0.8333, 0.3542], ["Si", 0.5, 1.0, 0.3542], ["Si", 0.6667, 0.3333, 0.3542], ["Si", 0.8333, 0.6667, 0.3542], ["Si", 0.8333, 0.1667, 0.3542], ["C", 0.1667, 0.6667, 0.3413], ["C", 0.3333, 0.0, 0.3413], ["C", 0.1667, 0.1667, 0.3413], ["C", 0.3333, 0.5, 0.3413], ["C", 0.5, 0.8333, 0.3413], ["C", 0.5, 0.3333, 0.3413], ["C", 0.6667, 0.6667, 0.3413], ["C", 0.8333, 0.0, 0.3413], ["C", 0.6667, 0.1667, 0.3413], ["C", 0.8333, 0.5, 0.3413], ["C", 0.0, 0.8333, 0.3413], ["C", 0.0, 0.3333, 0.3413], ["H", 0.1667, 0.6667, 0.3195], ["H", 0.3333, 0.0, 0.3195], ["H", 0.1667, 0.1667, 0.3195], ["H", 0.3333, 0.5, 0.3195], ["H", 0.5, 0.8333, 0.3195], ["H", 0.5, 0.3333, 0.3195], ["H", 0.6667, 0.6667, 0.3195], ["H", 0.8333, 0.0, 0.3195], ["H", 0.6667, 0.1667, 0.3195], ["H", 0.8333, 0.5, 0.3195], ["H", 0.0, 0.8333, 0.3195], ["H", 0.0, 0.3333, 0.3195], ["Si", 0.0076, 0.4981, 0.0014], ["Si", 0.1566, 0.8247, 0.9996], ["Si", 0.9982, 0.9977, 0.9984], ["Si", 0.1703, 0.3374, 0.9998], ["Si", 0.3328, 0.6744, 0.0015], ["Si", 0.3347, 0.1723, 0.9999], ["Si", 0.4982, 0.509, 0.0011], ["Si", 0.6625, 0.8402, 0.0002], ["Si", 0.4917, 0.9993, 0.9994], ["Si", 0.6767, 0.3344, 0.9978], ["Si", 0.8271, 0.6624, 0.9979], ["Si", 0.8376, 0.1665, 0.0006], ["C", 0.1658, 0.668, 0.0143], ["C", 0.326, 0.9993, 0.012], ["C", 0.1657, 0.1673, 0.0119], ["C", 0.3312, 0.5039, 0.0136], ["C", 0.4985, 0.8385, 0.0137], ["C", 0.5053, 0.339, 0.0112], ["C", 0.6663, 0.672, 0.0125], ["C", 0.8345, 0.9999, 0.0129], ["C", 0.6658, 0.1644, 0.0118], ["C", 0.8373, 0.5008, 0.0121], ["C", 0.9941, 0.8305, 0.0119], ["C", 0.0021, 0.3309, 0.0138], ["Si", 0.1664, 0.6672, 0.0521], ["Si", 0.3317, 0.9996, 0.0511], ["Si", 0.1661, 0.1664, 0.051], ["Si", 0.3327, 0.5005, 0.0518], ["Si", 0.5, 0.8346, 0.0518], ["Si", 0.5015, 0.3344, 0.0508], ["Si", 0.6672, 0.6679, 0.0512], ["Si", 0.8337, 0.9997, 0.0514], ["Si", 0.6664, 0.1663, 0.0509], ["Si", 0.8338, 0.5003, 0.0509], ["Si", 0.9986, 0.8327, 0.0509], ["Si", 0.0004, 0.3327, 0.0519], ["C", 0.1667, 0.5, 0.0642], ["C", 0.3333, 0.8333, 0.0642], ["C", 0.1667, 1.0, 0.0642], ["C", 0.3333, 0.3333, 0.0642], ["C", 0.5, 0.6667, 0.0642], ["C", 0.5, 0.1667, 0.0642], ["C", 0.6667, 0.5, 0.0642], ["C", 0.8333, 0.8333, 0.0642], ["C", 0.6667, 1.0, 0.0642], ["C", 0.8333, 0.3333, 0.0642], ["C", 0.0, 0.6667, 0.0642], ["C", 0.0, 0.1667, 0.0642], ["Si", 0.1667, 0.5, 0.1029], ["Si", 0.3333, 0.8333, 0.1029], ["Si", 0.1667, 1.0, 0.1029], ["Si", 0.3333, 0.3333, 0.1029], ["Si", 0.5, 0.6667, 0.1029], ["Si", 0.5, 0.1667, 0.1029], ["Si", 0.6667, 0.5, 0.1029], ["Si", 0.8333, 0.8333, 0.1029], ["Si", 0.6667, 1.0, 0.1029], ["Si", 0.8333, 0.3333, 0.1029], ["Si", 0.0, 0.6667, 0.1029], ["Si", 0.0, 0.1667, 0.1029], ["C", 0.1667, 0.6667, 0.1158], ["C", 0.3333, 0.0, 0.1158], ["C", 0.1667, 0.1667, 0.1158], ["C", 0.3333, 0.5, 0.1158], ["C", 0.5, 0.8333, 0.1158], ["C", 0.5, 0.3333, 0.1158], ["C", 0.6667, 0.6667, 0.1158], ["C", 0.8333, 0.0, 0.1158], ["C", 0.6667, 0.1667, 0.1158], ["C", 0.8333, 0.5, 0.1158], ["C", 0.0, 0.8333, 0.1158], ["C", 0.0, 0.3333, 0.1158], ["Si", 0.1667, 0.6667, 0.1544], ["Si", 0.3333, 0.0, 0.1544], ["Si", 0.1667, 0.1667, 0.1544], ["Si", 0.3333, 0.5, 0.1544], ["Si", 0.5, 0.8333, 0.1544], ["Si", 0.5, 0.3333, 0.1544], ["Si", 0.6667, 0.6667, 0.1544], ["Si", 0.8333, 0.0, 0.1544], ["Si", 0.6667, 0.1667, 0.1544], ["Si", 0.8333, 0.5, 0.1544], ["Si", 0.0, 0.8333, 0.1544], ["Si", 0.0, 0.3333, 0.1544], ["C", 1.0, 0.5, 0.1671], ["C", 0.1667, 0.8333, 0.1671], ["C", 0.0, 0.0, 0.1671], ["C", 0.1667, 0.3333, 0.1671], ["C", 0.3333, 0.6667, 0.1671], ["C", 0.3333, 0.1667, 0.1671], ["C", 0.5, 0.5, 0.1671], ["C", 0.6667, 0.8333, 0.1671], ["C", 0.5, 1.0, 0.1671], ["C", 0.6667, 0.3333, 0.1671], ["C", 0.8333, 0.6667, 0.1671], ["C", 0.8333, 0.1667, 0.1671], ["Si", 1.0, 0.5, 0.2058], ["Si", 0.1667, 0.8333, 0.2058], ["Si", 0.0, 0.0, 0.2058], ["Si", 0.1667, 0.3333, 0.2058], ["Si", 0.3333, 0.6667, 0.2058], ["Si", 0.3333, 0.1667, 0.2058], ["Si", 0.5, 0.5, 0.2058], ["Si", 0.6667, 0.8333, 0.2058], ["Si", 0.5, 1.0, 0.2058], ["Si", 0.6667, 0.3333, 0.2058], ["Si", 0.8333, 0.6667, 0.2058], ["Si", 0.8333, 0.1667, 0.2058], ["C", 0.1667, 0.6667, 0.2187], ["C", 0.3333, 0.0, 0.2187], ["C", 0.1667, 0.1667, 0.2187], ["C", 0.3333, 0.5, 0.2187], ["C", 0.5, 0.8333, 0.2187], ["C", 0.5, 0.3333, 0.2187], ["C", 0.6667, 0.6667, 0.2187], ["C", 0.8333, 0.0, 0.2187], ["C", 0.6667, 0.1667, 0.2187], ["C", 0.8333, 0.5, 0.2187], ["C", 0.0, 0.8333, 0.2187], ["C", 0.0, 0.3333, 0.2187], ["H", 0.1667, 0.6667, 0.2406], ["H", 0.3333, 0.0, 0.2406], ["H", 0.1667, 0.1667, 0.2406], ["H", 0.3333, 0.5, 0.2406], ["H", 0.5, 0.8333, 0.2406], ["H", 0.5, 0.3333, 0.2406], ["H", 0.6667, 0.6667, 0.2406], ["H", 0.8333, 0.0, 0.2406], ["H", 0.6667, 0.1667, 0.2406], ["H", 0.8333, 0.5, 0.2406], ["H", 0.0, 0.8333, 0.2406], ["H", 0.0, 0.3333, 0.2406], ["La", 0.018, 0.4639, 0.7893], ["N", 0.9814, 0.988, 0.7209], ["O", 0.6861, 0.3303, 0.5961], ["O", 0.0092, 0.4735, 0.5935], ["La", 0.9375, 0.5578, 0.9395], ["N", 0.1889, 0.9939, 0.7673], ["O", 0.5099, 0.5089, 0.5939], ["La", 0.2636, 0.0681, 0.8134], ["O", 0.1836, 0.3852, 0.9011], ["O", 0.5906, 0.9197, 0.6445], ["O", 0.4529, 0.8186, 0.8624], ["O", 0.1404, 0.0826, 0.9093], ["La", 0.7653, 0.9751, 0.7484], ["N", 0.2876, 0.5525, 0.7884], ["Hf", 0.3131, 0.664, 0.7513], ["N", 0.1909, 0.6426, 0.6511], ["La", 0.4912, 0.3193, 0.6256], ["O", 0.7121, 0.5105, 0.6514], ["O", 0.7184, 0.9029, 0.8213], ["N", 0.8039, 0.4928, 0.7922], ["La", 0.0288, 0.1953, 0.9342], ["N", 0.8094, 0.6465, 0.9627], ["O", 0.775, 0.7399, 0.7634], ["La", 0.1555, 0.1836, 0.7498], ["O", 0.9181, 0.3184, 0.8351], ["N", 0.2802, 0.047, 0.863], ["La", 0.7877, 0.7018, 0.8087], ["N", 0.4809, 0.0514, 0.8179], ["O", 0.4064, 0.4708, 0.6462], ["La", 0.7008, 0.2344, 0.7991], ["O", 0.4713, 0.0002, 0.9659], ["La", 0.1612, 0.4052, 0.636], ["O", 0.1273, 0.6571, 0.7591], ["La", 0.4063, 0.4576, 0.6931], ["O", 0.3541, 0.2403, 0.7247], ["N", 0.9399, 0.563, 0.6959], ["La", 0.6067, 0.4455, 0.7564], ["O", 0.1668, 0.957, 0.6452], ["Hf", 0.3556, 0.4375, 0.8112], ["O", 0.2143, 0.2775, 0.837], ["La", 0.2512, 0.0722, 0.6851], ["O", 0.0374, 0.491, 0.9689], ["La", 0.919, 0.5522, 0.626], ["La", 0.9114, 0.0787, 0.6788], ["La", 0.49, 0.0473, 0.8667], ["O", 0.6191, 0.2395, 0.756], ["O", 0.878, 0.2596, 0.6503], ["La", 0.7277, 0.3152, 0.6889], ["O", 0.3352, 0.6938, 0.9687], ["O", 0.1856, 0.347, 0.9659], ["Hf", 0.0039, 0.8923, 0.6163], ["O", 0.8746, 0.295, 0.91], ["O", 0.3852, 0.3099, 0.7864], ["La", 0.4079, 0.0297, 0.7456], ["O", 0.8535, 0.1658, 0.9672], ["O", 0.4918, 0.1882, 0.667], ["N", 0.5388, 0.5823, 0.8296], ["N", 0.6962, 0.3319, 0.9625], ["La", 0.9403, 0.1099, 0.8231], ["La", 0.7406, 0.0911, 0.6144], ["La", 0.3371, 0.5606, 0.937], ["O", 0.3372, 0.16, 0.5942], ["La", 0.5439, 0.3873, 0.9412], ["O", 0.0024, 0.9062, 0.8297], ["O", 0.0316, 0.6475, 0.8932], ["O", 0.8664, 0.8622, 0.6494], ["O", 0.5376, 0.5789, 0.9104], ["La", 0.4829, 0.8199, 0.8099], ["O", 0.4877, 0.5259, 0.9678], ["Hf", 0.1567, 0.6514, 0.6918], ["La", 0.0197, 0.4343, 0.8763], ["N", 0.2919, 0.5829, 0.713], ["O", 0.1874, 0.3529, 0.5934], ["La", 0.8066, 0.685, 0.6874], ["N", 0.1425, 0.8172, 0.5965], ["La", 0.7751, 0.8019, 0.9379], ["O", 0.1602, 0.2463, 0.6747], ["O", 0.5959, 0.7019, 0.6836], ["La", 0.0152, 0.7953, 0.7445], ["La", 0.0416, 0.868, 0.8751], ["O", 0.1361, 0.8022, 0.9661], ["O", 0.6593, 0.8505, 0.5926], ["La", 0.6679, 0.1329, 0.9388], ["La", 0.6001, 0.7244, 0.8697], ["N", 0.924, 0.1889, 0.7798], ["O", 0.3408, 0.1863, 0.9659], ["N", 0.2678, 0.8672, 0.7063], ["La", 0.3062, 0.2622, 0.8807], ["O", 0.654, 0.8587, 0.9669], ["N", 0.8364, 0.6909, 0.5991], ["N", 0.4923, 0.859, 0.7594], ["La", 0.2639, 0.9938, 0.9387], ["La", 0.3209, 0.8781, 0.628], ["O", 0.507, 0.0049, 0.5933], ["O", 0.4866, 0.1778, 0.912], ["O", 0.9959, 0.9944, 0.9644], ["O", 0.8277, 0.8594, 0.8904], ["La", 0.6238, 0.694, 0.6293], ["La", 0.5126, 0.8627, 0.6893], ["N", 0.7201, 0.068, 0.7069], ["O", 0.6375, 0.4759, 0.7111], ["N", 0.9824, 0.0381, 0.5953]]}, "structure_after_r2scan": {"lattice_angstrom": [[9.228, 5.328, 0.0], [-9.228, 5.328, 0.0], [0.0, 0.0, 48.931]], "sites_fractional": [["Si", 0.9994, 0.4934, 0.5607], ["Si", 0.1617, 0.8311, 0.5624], ["Si", 0.9987, 0.0095, 0.5621], ["Si", 0.1714, 0.333, 0.5609], ["Si", 0.3324, 0.6647, 0.5526], ["Si", 0.3316, 0.1628, 0.5613], ["Si", 0.5053, 0.4995, 0.5611], ["Si", 0.6628, 0.8285, 0.5599], ["Si", 0.4963, 0.9988, 0.5606], ["Si", 0.6719, 0.3362, 0.5623], ["Si", 0.8362, 0.6733, 0.564], ["Si", 0.8353, 0.1671, 0.5509], ["C", 0.1642, 0.6637, 0.5476], ["C", 0.3313, 0.9965, 0.5477], ["C", 0.1682, 0.1681, 0.5474], ["C", 0.3369, 0.4997, 0.5472], ["C", 0.4989, 0.8336, 0.5468], ["C", 0.5021, 0.3312, 0.5483], ["C", 0.6684, 0.6664, 0.5477], ["C", 0.8289, 0.9971, 0.5464], ["C", 0.6662, 0.1669, 0.5476], ["C", 0.8363, 0.5028, 0.5489], ["C", 0.9996, 0.8381, 0.5484], ["C", 0.004, 0.3323, 0.5462], ["Si", 0.1653, 0.6667, 0.5084], ["Si", 0.332, 0.999, 0.5093], ["Si", 0.1671, 0.1662, 0.5092], ["Si", 0.3345, 0.4991, 0.5082], ["Si", 0.4996, 0.8333, 0.5079], ["Si", 0.5011, 0.3334, 0.5096], ["Si", 0.6677, 0.6662, 0.5093], ["Si", 0.8331, 0.9983, 0.5077], ["Si", 0.6655, 0.1671, 0.5081], ["Si", 0.8333, 0.5014, 0.5099], ["Si", 0.0003, 0.8348, 0.5099], ["Si", 0.0013, 0.3335, 0.5076], ["C", 0.1667, 0.5, 0.4958], ["C", 0.3333, 0.8333, 0.4958], ["C", 0.1667, 1.0, 0.4958], ["C", 0.3333, 0.3333, 0.4958], ["C", 0.5, 0.6667, 0.4958], ["C", 0.5, 0.1667, 0.4958], ["C", 0.6667, 0.5, 0.4958], ["C", 0.8333, 0.8333, 0.4958], ["C", 0.6667, 1.0, 0.4958], ["C", 0.8333, 0.3333, 0.4958], ["C", 0.0, 0.6667, 0.4958], ["C", 0.0, 0.1667, 0.4958], ["Si", 0.1667, 0.5, 0.4571], ["Si", 0.3333, 0.8333, 0.4571], ["Si", 0.1667, 1.0, 0.4571], ["Si", 0.3333, 0.3333, 0.4571], ["Si", 0.5, 0.6667, 0.4571], ["Si", 0.5, 0.1667, 0.4571], ["Si", 0.6667, 0.5, 0.4571], ["Si", 0.8333, 0.8333, 0.4571], ["Si", 0.6667, 1.0, 0.4571], ["Si", 0.8333, 0.3333, 0.4571], ["Si", 0.0, 0.6667, 0.4571], ["Si", 0.0, 0.1667, 0.4571], ["C", 0.1667, 0.6667, 0.4443], ["C", 0.3333, 0.0, 0.4443], ["C", 0.1667, 0.1667, 0.4443], ["C", 0.3333, 0.5, 0.4443], ["C", 0.5, 0.8333, 0.4443], ["C", 0.5, 0.3333, 0.4443], ["C", 0.6667, 0.6667, 0.4443], ["C", 0.8333, 0.0, 0.4443], ["C", 0.6667, 0.1667, 0.4443], ["C", 0.8333, 0.5, 0.4443], ["C", 0.0, 0.8333, 0.4443], ["C", 0.0, 0.3333, 0.4443], ["Si", 0.1667, 0.6667, 0.4057], ["Si", 0.3333, 0.0, 0.4057], ["Si", 0.1667, 0.1667, 0.4057], ["Si", 0.3333, 0.5, 0.4057], ["Si", 0.5, 0.8333, 0.4057], ["Si", 0.5, 0.3333, 0.4057], ["Si", 0.6667, 0.6667, 0.4057], ["Si", 0.8333, 0.0, 0.4057], ["Si", 0.6667, 0.1667, 0.4057], ["Si", 0.8333, 0.5, 0.4057], ["Si", 0.0, 0.8333, 0.4057], ["Si", 0.0, 0.3333, 0.4057], ["C", 1.0, 0.5, 0.3929], ["C", 0.1667, 0.8333, 0.3929], ["C", 0.0, 0.0, 0.3929], ["C", 0.1667, 0.3333, 0.3929], ["C", 0.3333, 0.6667, 0.3929], ["C", 0.3333, 0.1667, 0.3929], ["C", 0.5, 0.5, 0.3929], ["C", 0.6667, 0.8333, 0.3929], ["C", 0.5, 1.0, 0.3929], ["C", 0.6667, 0.3333, 0.3929], ["C", 0.8333, 0.6667, 0.3929], ["C", 0.8333, 0.1667, 0.3929], ["Si", 1.0, 0.5, 0.3542], ["Si", 0.1667, 0.8333, 0.3542], ["Si", 0.0, 0.0, 0.3542], ["Si", 0.1667, 0.3333, 0.3542], ["Si", 0.3333, 0.6667, 0.3542], ["Si", 0.3333, 0.1667, 0.3542], ["Si", 0.5, 0.5, 0.3542], ["Si", 0.6667, 0.8333, 0.3542], ["Si", 0.5, 1.0, 0.3542], ["Si", 0.6667, 0.3333, 0.3542], ["Si", 0.8333, 0.6667, 0.3542], ["Si", 0.8333, 0.1667, 0.3542], ["C", 0.1667, 0.6667, 0.3413], ["C", 0.3333, 0.0, 0.3413], ["C", 0.1667, 0.1667, 0.3413], ["C", 0.3333, 0.5, 0.3413], ["C", 0.5, 0.8333, 0.3413], ["C", 0.5, 0.3333, 0.3413], ["C", 0.6667, 0.6667, 0.3413], ["C", 0.8333, 0.0, 0.3413], ["C", 0.6667, 0.1667, 0.3413], ["C", 0.8333, 0.5, 0.3413], ["C", 0.0, 0.8333, 0.3413], ["C", 0.0, 0.3333, 0.3413], ["H", 0.1667, 0.6667, 0.3195], ["H", 0.3333, 0.0, 0.3195], ["H", 0.1667, 0.1667, 0.3195], ["H", 0.3333, 0.5, 0.3195], ["H", 0.5, 0.8333, 0.3195], ["H", 0.5, 0.3333, 0.3195], ["H", 0.6667, 0.6667, 0.3195], ["H", 0.8333, 0.0, 0.3195], ["H", 0.6667, 0.1667, 0.3195], ["H", 0.8333, 0.5, 0.3195], ["H", 0.0, 0.8333, 0.3195], ["H", 0.0, 0.3333, 0.3195], ["Si", 0.0069, 0.4963, 0.0017], ["Si", 0.1557, 0.8226, 1.0], ["Si", 0.9988, 0.9971, 0.9991], ["Si", 0.1696, 0.3361, 0.0002], ["Si", 0.3322, 0.6724, 0.0014], ["Si", 0.3344, 0.1719, 0.0], ["Si", 0.497, 0.5061, 0.0015], ["Si", 0.6621, 0.8373, 1.0], ["Si", 0.4921, 0.9973, 0.9994], ["Si", 0.6763, 0.3334, 0.9979], ["Si", 0.8266, 0.6623, 0.9982], ["Si", 0.8369, 0.1644, 0.0005], ["C", 0.1656, 0.6663, 0.0143], ["C", 0.3262, 0.9983, 0.0117], ["C", 0.1661, 0.1668, 0.0122], ["C", 0.3309, 0.5028, 0.0138], ["C", 0.4984, 0.8367, 0.0136], ["C", 0.505, 0.3374, 0.0114], ["C", 0.6653, 0.6699, 0.0127], ["C", 0.8337, 0.9981, 0.0128], ["C", 0.6658, 0.1634, 0.0117], ["C", 0.837, 0.5002, 0.012], ["C", 0.9944, 0.8296, 0.0122], ["C", 0.001, 0.3292, 0.0138], ["Si", 0.1664, 0.6668, 0.0521], ["Si", 0.3314, 0.9993, 0.051], ["Si", 0.1661, 0.1664, 0.0511], ["Si", 0.3325, 0.5005, 0.0518], ["Si", 0.5, 0.8342, 0.0517], ["Si", 0.5016, 0.3341, 0.0509], ["Si", 0.667, 0.6677, 0.0512], ["Si", 0.8335, 0.9993, 0.0513], ["Si", 0.6664, 0.1659, 0.0509], ["Si", 0.8339, 0.5001, 0.051], ["Si", 0.9984, 0.8323, 0.051], ["Si", 0.0002, 0.3322, 0.0519], ["C", 0.1667, 0.5, 0.0642], ["C", 0.3333, 0.8333, 0.0642], ["C", 0.1667, 1.0, 0.0642], ["C", 0.3333, 0.3333, 0.0642], ["C", 0.5, 0.6667, 0.0642], ["C", 0.5, 0.1667, 0.0642], ["C", 0.6667, 0.5, 0.0642], ["C", 0.8333, 0.8333, 0.0642], ["C", 0.6667, 1.0, 0.0642], ["C", 0.8333, 0.3333, 0.0642], ["C", 0.0, 0.6667, 0.0642], ["C", 0.0, 0.1667, 0.0642], ["Si", 0.1667, 0.5, 0.1029], ["Si", 0.3333, 0.8333, 0.1029], ["Si", 0.1667, 1.0, 0.1029], ["Si", 0.3333, 0.3333, 0.1029], ["Si", 0.5, 0.6667, 0.1029], ["Si", 0.5, 0.1667, 0.1029], ["Si", 0.6667, 0.5, 0.1029], ["Si", 0.8333, 0.8333, 0.1029], ["Si", 0.6667, 1.0, 0.1029], ["Si", 0.8333, 0.3333, 0.1029], ["Si", 0.0, 0.6667, 0.1029], ["Si", 0.0, 0.1667, 0.1029], ["C", 0.1667, 0.6667, 0.1158], ["C", 0.3333, 0.0, 0.1158], ["C", 0.1667, 0.1667, 0.1158], ["C", 0.3333, 0.5, 0.1158], ["C", 0.5, 0.8333, 0.1158], ["C", 0.5, 0.3333, 0.1158], ["C", 0.6667, 0.6667, 0.1158], ["C", 0.8333, 0.0, 0.1158], ["C", 0.6667, 0.1667, 0.1158], ["C", 0.8333, 0.5, 0.1158], ["C", 0.0, 0.8333, 0.1158], ["C", 0.0, 0.3333, 0.1158], ["Si", 0.1667, 0.6667, 0.1544], ["Si", 0.3333, 0.0, 0.1544], ["Si", 0.1667, 0.1667, 0.1544], ["Si", 0.3333, 0.5, 0.1544], ["Si", 0.5, 0.8333, 0.1544], ["Si", 0.5, 0.3333, 0.1544], ["Si", 0.6667, 0.6667, 0.1544], ["Si", 0.8333, 0.0, 0.1544], ["Si", 0.6667, 0.1667, 0.1544], ["Si", 0.8333, 0.5, 0.1544], ["Si", 0.0, 0.8333, 0.1544], ["Si", 0.0, 0.3333, 0.1544], ["C", 1.0, 0.5, 0.1671], ["C", 0.1667, 0.8333, 0.1671], ["C", 0.0, 0.0, 0.1671], ["C", 0.1667, 0.3333, 0.1671], ["C", 0.3333, 0.6667, 0.1671], ["C", 0.3333, 0.1667, 0.1671], ["C", 0.5, 0.5, 0.1671], ["C", 0.6667, 0.8333, 0.1671], ["C", 0.5, 1.0, 0.1671], ["C", 0.6667, 0.3333, 0.1671], ["C", 0.8333, 0.6667, 0.1671], ["C", 0.8333, 0.1667, 0.1671], ["Si", 1.0, 0.5, 0.2058], ["Si", 0.1667, 0.8333, 0.2058], ["Si", 0.0, 0.0, 0.2058], ["Si", 0.1667, 0.3333, 0.2058], ["Si", 0.3333, 0.6667, 0.2058], ["Si", 0.3333, 0.1667, 0.2058], ["Si", 0.5, 0.5, 0.2058], ["Si", 0.6667, 0.8333, 0.2058], ["Si", 0.5, 1.0, 0.2058], ["Si", 0.6667, 0.3333, 0.2058], ["Si", 0.8333, 0.6667, 0.2058], ["Si", 0.8333, 0.1667, 0.2058], ["C", 0.1667, 0.6667, 0.2187], ["C", 0.3333, 0.0, 0.2187], ["C", 0.1667, 0.1667, 0.2187], ["C", 0.3333, 0.5, 0.2187], ["C", 0.5, 0.8333, 0.2187], ["C", 0.5, 0.3333, 0.2187], ["C", 0.6667, 0.6667, 0.2187], ["C", 0.8333, 0.0, 0.2187], ["C", 0.6667, 0.1667, 0.2187], ["C", 0.8333, 0.5, 0.2187], ["C", 0.0, 0.8333, 0.2187], ["C", 0.0, 0.3333, 0.2187], ["H", 0.1667, 0.6667, 0.2406], ["H", 0.3333, 0.0, 0.2406], ["H", 0.1667, 0.1667, 0.2406], ["H", 0.3333, 0.5, 0.2406], ["H", 0.5, 0.8333, 0.2406], ["H", 0.5, 0.3333, 0.2406], ["H", 0.6667, 0.6667, 0.2406], ["H", 0.8333, 0.0, 0.2406], ["H", 0.6667, 0.1667, 0.2406], ["H", 0.8333, 0.5, 0.2406], ["H", 0.0, 0.8333, 0.2406], ["H", 0.0, 0.3333, 0.2406], ["La", 0.0107, 0.4205, 0.7872], ["N", 0.9785, 0.9578, 0.7209], ["O", 0.6842, 0.3277, 0.5955], ["O", 0.004, 0.4654, 0.5929], ["La", 0.9378, 0.558, 0.9406], ["N", 0.1836, 0.9637, 0.7674], ["O", 0.5098, 0.499, 0.5939], ["La", 0.2567, 0.0339, 0.8135], ["O", 0.1923, 0.3728, 0.9017], ["O", 0.5953, 0.9022, 0.6444], ["O", 0.442, 0.787, 0.8646], ["O", 0.1291, 0.0582, 0.9092], ["La", 0.7613, 0.9456, 0.7486], ["N", 0.2804, 0.5132, 0.7877], ["Hf", 0.3086, 0.6323, 0.7516], ["N", 0.1944, 0.6292, 0.6508], ["La", 0.4905, 0.301, 0.6254], ["O", 0.7088, 0.4946, 0.6503], ["O", 0.7082, 0.8721, 0.8218], ["N", 0.7999, 0.4629, 0.7931], ["La", 0.0329, 0.1903, 0.935], ["N", 0.8086, 0.6468, 0.9629], ["O", 0.7649, 0.7042, 0.7628], ["La", 0.1527, 0.1543, 0.7495], ["O", 0.9207, 0.2923, 0.8344], ["N", 0.276, 0.0161, 0.8638], ["La", 0.7801, 0.6668, 0.808], ["N", 0.4775, 0.0201, 0.8196], ["O", 0.4021, 0.4488, 0.6463], ["La", 0.694, 0.2113, 0.8014], ["O", 0.4732, 0.9979, 0.9658], ["La", 0.1586, 0.3886, 0.6368], ["O", 0.1257, 0.6285, 0.7595], ["La", 0.4069, 0.4373, 0.693], ["O", 0.361, 0.2169, 0.7258], ["N", 0.9414, 0.539, 0.6955], ["La", 0.6023, 0.4091, 0.7551], ["O", 0.173, 0.9538, 0.6447], ["Hf", 0.3502, 0.4013, 0.8112], ["O", 0.2102, 0.2408, 0.8366], ["La", 0.2567, 0.0531, 0.6857], ["O", 0.0343, 0.4867, 0.969], ["La", 0.9199, 0.546, 0.6257], ["La", 0.9152, 0.054, 0.6794], ["La", 0.4832, 0.0156, 0.8675], ["O", 0.6222, 0.206, 0.7573], ["O", 0.8762, 0.2384, 0.6505], ["La", 0.7319, 0.2873, 0.6875], ["O", 0.3326, 0.6904, 0.9685], ["O", 0.1855, 0.3459, 0.9663], ["Hf", 0.009, 0.8875, 0.6159], ["O", 0.8759, 0.2636, 0.908], ["O", 0.3882, 0.2773, 0.7873], ["La", 0.4055, 0.9991, 0.7464], ["O", 0.8513, 0.1621, 0.967], ["O", 0.4945, 0.1576, 0.6653], ["N", 0.5303, 0.5462, 0.8302], ["N", 0.6974, 0.3318, 0.9625], ["La", 0.9349, 0.0775, 0.8237], ["La", 0.7424, 0.0697, 0.6147], ["La", 0.3416, 0.5589, 0.9374], ["O", 0.329, 0.1521, 0.594], ["La", 0.5471, 0.3901, 0.9409], ["O", 0.9967, 0.8684, 0.8294], ["O", 0.0191, 0.6176, 0.8926], ["O", 0.8729, 0.8427, 0.6495], ["O", 0.5513, 0.5852, 0.9123], ["La", 0.4738, 0.7874, 0.8104], ["O", 0.4847, 0.5186, 0.9682], ["Hf", 0.1585, 0.6312, 0.6916], ["La", 0.0228, 0.4131, 0.876], ["N", 0.2903, 0.5599, 0.7126], ["O", 0.1856, 0.3518, 0.5932], ["La", 0.8061, 0.66, 0.688], ["N", 0.1464, 0.812, 0.5966], ["La", 0.7832, 0.8054, 0.9377], ["O", 0.1605, 0.2284, 0.6772], ["O", 0.5985, 0.6838, 0.684], ["La", 0.0104, 0.7649, 0.7446], ["La", 0.0363, 0.8403, 0.8751], ["O", 0.1339, 0.7975, 0.9663], ["O", 0.6511, 0.8351, 0.5925], ["La", 0.6691, 0.1339, 0.9387], ["La", 0.5982, 0.7001, 0.8694], ["N", 0.9332, 0.1543, 0.78], ["O", 0.3417, 0.1874, 0.966], ["N", 0.2658, 0.8455, 0.7063], ["La", 0.3033, 0.2312, 0.8813], ["O", 0.6539, 0.8514, 0.9665], ["N", 0.8397, 0.6866, 0.599], ["N", 0.4858, 0.8266, 0.7607], ["La", 0.266, 0.992, 0.9403], ["La", 0.324, 0.87, 0.6286], ["O", 0.5093, 0.001, 0.5936], ["O", 0.481, 0.1777, 0.911], ["O", 0.9998, 0.9936, 0.9652], ["O", 0.8252, 0.8361, 0.8883], ["La", 0.6268, 0.6771, 0.6291], ["La", 0.5152, 0.844, 0.6892], ["N", 0.7221, 0.0441, 0.7074], ["O", 0.6373, 0.4474, 0.7103], ["N", 0.9745, 0.0292, 0.5958]]}, "definitions": "The barrier for holes is the channel's valence edge less the insulator's, and that for electrons is the insulator's conduction edge less the channel's. By our own rule, the glass's valence edge passes over one filled level for every 20 anions, which in oxides usually puts it 0.2 to 0.7 eV under the highest, and with nitrogen can put it further. Its conduction edge passes over up to as many empty levels that are spread over fewer than ten atoms.", "run_times": ["r²SCAN and HSE06 on the channel's crystal (8 atoms): 8 s on 16 vCPUs (Intel Xeon).", "melt, quench and vibrations of the glass with PET-MAD, 6 runs (94 atoms): 1,644 to 1,760 s each on 4 vCPUs (AMD EPYC).", "r²SCAN relaxation of the glass in the DFT code, 6 runs (94 atoms): 402 to 1,306 s each on 16 vCPUs (AMD EPYC, Intel Xeon).", "levels of the glass in the DFT code, once with HSE06 and twice with dielectric-dependent PBE0, 6 runs (94 atoms): 404 to 981 s each on 16 vCPUs (AMD EPYC, Intel Xeon).", "melt and quench of the insulator on the channel with PET-MAD, 10 runs (270 atoms): 1,060 to 19,045 s each on 16 vCPUs (AMD EPYC).", "r²SCAN relaxation of the stack in the DFT code, 10 runs (366 atoms): 246 to 635 s each on 16 vCPUs (AMD EPYC, Intel Xeon)."]}